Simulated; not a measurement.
{"formula": "SrCrRuP2", "space_group": "I-4m2", "property": "electric field gradients and quadrupole couplings", "method": {"name": "r²SCAN", "program": "dft", "known_error": "In our tests on 74 crystals, none a known magnet or with a U, 83 quadrupole couplings lay typically 10% from the measured ones, but small ones can be far off, and in four salts with nearly degenerate d orbitals Fe's Mössbauer splittings were mostly 1.6 to 3 times too large."}, "notes": ["The gradients are for atoms at rest. Vzz is the tensor's principal value of largest size. A coupling is the size of eQVzz/h, for the isotope's tabulated quadrupole moment Q (Stone, IAEA, INDC(NDS)-0833, 2021).", "The gradients are those of the magnetic state, whose order, uneven filling of the orbitals or slight distortion can give a site a gradient or an asymmetry that the structure's symmetry forbids. Where it makes a site's atoms differ, the largest is given. An NQR line leaves out the hyperfine field of that order, which would split it.", "The remaining notes are on the crystal's structure and ground state.", "r²SCAN can give a metal moments that are too large, or that the real one lacks, and can choose the wrong order."], "caution": "Some of these results are doubtful; see the notes after them.", "structure": {"cell": {"a": 3.985, "c": 11.664}, "sites": [["Sr", "2a", 0, 0, 0], ["Cr", "2c", 0, 0.5, 0.25], ["Ru", "2d", 0, 0.5, 0.75], ["P", "4e", 0, 0, 0.3547]], "relaxed_in": "r²SCAN", "starting_structure": "a calculated one from the Alexandria database"}, "values": {"sites": {"Sr": {"Vzz_1e21_V_per_m2": -3.56, "asymmetry": 0.0, "isotope": "87Sr", "quadrupole_coupling_size_MHz": 26.2, "highest_NQR_line_MHz": 4.37}, "Cr": {"Vzz_1e21_V_per_m2": 3.36, "asymmetry": 0.0, "Vzz_axis": "along c", "isotope": "53Cr", "quadrupole_coupling_size_MHz": 12.2, "highest_NQR_line_MHz": 6.09}, "Ru": {"Vzz_1e21_V_per_m2": 3.88, "asymmetry": 0.0, "isotope": "101Ru", "quadrupole_coupling_size_MHz": 43.2, "highest_NQR_line_MHz": 12.9}, "P": {"Vzz_1e21_V_per_m2": -2.2, "asymmetry": 0.11}}}, "ground_state": {"method": "r²SCAN", "program": "dft", "energy_above_hull_meV_per_atom": 0, "magnetic_order": "antiferromagnetic"}, "notes_on_the_results": {"notes": ["By Löwdin's projections, Cr's d orbitals hold 5.15 electrons, and dxy + dx²−y² − (dxz + dyz)/2 − dz² is −0.04, with z along the axis of Vzz. These counts move charge from anions to cations, so they compare only between sites with like neighbours, and to about 0.03 electron. A positive imbalance makes Vzz more positive, but uneven p orbitals, which aren't counted, often outweigh it.", "At Sr, Ru and P, a coarser mesh of k-points may change the gradient by up to a quarter, or by 0.04 × 10²¹ V/m² where it is small."]}, "run_times": {"this_property": ["r²SCAN single point with electric field gradients, 2 runs (10 atoms, spin-polarised): 30 s (1,014 k-points) and 53 s (2,250 k-points) on 16 vCPUs (AMD EPYC).", "r²SCAN single point (10 atoms, 486 k-points, spin-polarised): 19 s on 16 vCPUs (AMD EPYC).", "Together these used 27 vCPU-minutes."]}}